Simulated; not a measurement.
{"formula": "K2NpPuS4", "space_group": "P2/m", "property": "Bader charges", "method": {"name": "r²SCAN+rVV10, with Bader's analysis of the density", "program": "our DFT code", "known_error": "In our tests on over 100 crystals, our DFT code's and VASP's mean charges of an element differed by 0.01 e in the median, and by about 0.3 e at most, in perchlorates, where our DFT code's match a calculation with all the electrons."}, "notes": ["A Bader charge is not an oxidation state: in a salt it's usually smaller, and in an alloy it also counts how the atoms share the space.", "Our own script averages the atoms' charges, and gives any maximum of the density on a bond between two like atoms of a non-metal or metalloid to those atoms.", "The values leave out spin–orbit coupling.", "The remaining notes are on the crystal's structure and ground state.", "A partly filled 5f shell has several states in r²SCAN, and a calculation can end in one that is up to 0.1 eV per atom above the lowest, with another gap and another ranking of the magnetic orders.", "The ground state's moments on neptunium and plutonium are the spins alone, without the orbital moments that spin–orbit coupling brings. The real moments on neptunium and plutonium, and their order, may be quite different, or they may vanish.", "r²SCAN puts the filled 5f levels of neptunium and plutonium too high and the empty ones too low, so the real gap may be much wider than r²SCAN's.", "The ground state's two gaps alone don't show whether spin–orbit coupling has inverted the bands.", "r²SCAN+rVV10 can choose the wrong magnetic order, or give one to a crystal that really has none."], "caution": "The crystal's structure or ground state is in some doubt; see the notes after the results.", "values": {"mean_charges_e": {"K": 0.8, "Np": 1.89, "Pu": 1.8, "S": -1.33}, "mean_basin_volumes_Å3": {"K": 21.0, "Np": 21.2, "Pu": 20.9, "S": 32.8}}, "structure": {"cell": {"a": 7.148, "b": 4.157, "c": 7.628, "beta": 108.3}, "sites": [["K", "1a", 0, 0, 0], ["K", "1e", 0.5, 0.5, 0], ["Np", "1f", 0, 0.5, 0.5], ["Pu", "1g", 0.5, 0, 0.5], ["S", "2m", 0.2362, 0, 0.7073], ["S", "2n", 0.2647, 0.5, 0.2934]], "relaxed_in": "r²SCAN+rVV10", "starting_structure": "a calculated one from the Alexandria database"}, "ground_state": {"method": "r²SCAN+rVV10", "program": "our DFT code", "energy_above_hull_meV_per_atom": 0, "magnetic_order": "ferromagnetic", "kind_of_order_is_decided_in_this_method": false}, "notes_on_the_results": {"notes": ["The remaining notes are on the crystal's structure and ground state.", "The magnetic order is undecided, since the lowest states are too close to rank with confidence."]}, "run_times": {"this_property": ["Our DFT code, r²SCAN+rVV10 single point with Bader charges (8 atoms, 200 k-points, spin-polarised): 6.1 min on 16 vCPUs (Intel Xeon)."]}}